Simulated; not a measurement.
{"formula": "PtGe", "space_group": "Pnma", "property": "relaxed structure and ground state", "method": {"name": "r²SCAN", "program": "ABINIT 10.8.3", "in_general": "The crystal is relaxed with density functional theory in ABINIT, a plane-wave PAW code, using r²SCAN, a meta-GGA functional, with spin. DFT starts from a learned potential's guess (PET-MAD or PET-OMat) where that lies near the starting structure, and from the starting structure too where the guess goes far. A few collinear magnetic orders are tried wherever a moment survives, and the relaxation keeps the starting symmetry unless such an order lowers it. All this is at 0 K, for perfectly ordered crystals, without zero-point energy, spin–orbit coupling, a Hubbard U or long-range dispersion forces. ABINIT's PAW files are the JTH set, which was made with PBE."}, "structure": {"cell": {"a": 5.775, "b": 3.723, "c": 6.142}, "sites": [["Pt", "4c", 0.0027, 0.25, 0.1935], ["Ge", "4c", 0.3129, 0.25, 0.9125]], "relaxed_in": "r²SCAN", "starting_structure": "a measured one from the Crystallography Open Database", "before_relaxation": {"space_group": "Pnma", "cell": {"a": 5.719, "b": 3.697, "c": 6.084}, "sites": [["Pt", "4c", 0.0005, 0.25, 0.1908], ["Ge", "4c", 0.315, 0.25, 0.91]]}}, "values": {"volume_Å3_per_atom": 16.51, "density_g_per_cm3": 13.47, "formation_energy_eV_per_atom": -0.469, "band_gap_eV": 0.0, "magnetic_order": "none"}, "measured": ["Measured at an unlisted temperature: a = 5.719 Å, b = 3.697 Å and c = 6.084 Å (Graeber et al., Acta Crystallographica B 29, 1991, 1973; COD 2107071). The relaxed volume is 2.7% larger. In the measured cell, the relaxed fractional coordinates put every atom within 0.03 Å of its measured place."], "notes_on_the_results": {"notes": ["Relaxed PtGe: space group Pnma, 8 atoms in the primitive cell, 16.51 Å³ per atom, 13.47 g/cm³", "Neighbours: Pt has 6 Ge at 2.49 to 2.69 Å and 4 Pt (2 at 2.97 and 2 at 3.02 Å). Ge has 6 Pt at 2.49 to 2.69 Å. The shortest Ge–Ge distance is 3.05 Å.", "Formation energy: −0.469 eV per atom, from fcc Pt (space group Fm-3m) and Ge (space group Fd-3m).", "Magnetism: no moments. No lower state came from starting with parallel spins.", "Band gap (r²SCAN): none, so it is a metal. Its electrons could fill whole bands, but these overlap the next by at least 1.62 eV. The density of states at the Fermi level, averaged over about 0.1 eV, is 0.24 per eV per atom."]}, "run_times": {"this_calculation": ["ABINIT, r²SCAN single point, 4 runs (8 atoms): from 2.4 min (200 k-points, light settings) to 7.3 min (200 k-points, spin-polarised, light settings) on 16 vCPUs, summing to 18 min.", "The learned potential PET-OMat, finite-difference Hessian to precondition DFT's relaxation, 2 runs (8 atoms): 10 to 12 s each on 4 vCPUs (AMD EPYC).", "ABINIT, r²SCAN relaxation, 2 runs (8 atoms, 3 steps): 9.7 min (350 k-points) and 9.8 min (144 k-points) on 16 vCPUs.", "ABINIT, r²SCAN single point with band energies (8 atoms, 350 k-points, bands at 176 k-points): 6.3 min on 16 vCPUs (AMD EPYC).", "Together these used 12 vCPU-hours."]}}